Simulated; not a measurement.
{"material": "amorphous Si₈₆Al₉P₅ oxide", "family": "silicate glasses and oxynitrides", "design": {"base": "Si", "second": "Al", "second_percent": 9, "third": "P", "third_percent": 5, "fourth": null, "fourth_percent": 0, "nitrogen": 0}, "nominal_atomic_percent": {"Al": 3.02, "O": 66.44, "P": 1.68, "Si": 28.86}, "method": "One cell of this glass, which learned potentials quenched from the melt and DFT then relaxed. One cell's values scatter about the glass's. Springs kept the hot anions from pairing. So fast a quench leaves more disorder than a real glass has, and the composition may really crystallise or unmix. VASP then calculated the cells in r²SCAN+rVV10 at one k-point, without spin. A cell counts as relaxed if no force is over 0.15 eV/Å. A learned potential proposes how the ions follow a strain or a field, and directions in which it slides are pinned. That can leave one cell's modulus a fifth too high. The moduli are Voigt's averages, an upper bound. Neighbours are counted within 1.32 times the cation's usual distance to its three nearest anions, and their means are over the cations. The mean bond length averages each kind of bond's median. The formation energy is from the elements' crystals and molecules, whose runs had their own cutoff and k-meshes, with no correction. The electrons' responses are plain r²SCAN's. The spectrum is of independent electrons on a finer mesh, with the empty bands raised by HSE06's shift. Tauc's line is fitted where α is 30,000 to 200,000 per cm, and no gap is given where it ends well below the cells' lowest transitions. The index is at 633 nm, from ε∞ in a finite field, with that spectrum's dispersion.", "check_against_measurements": {"summary": "Against measurements on dense films and bulk glasses of oxides and oxynitrides, this method's mean error, and its root-mean-square error in a change, were: density 1% low and 5% (45 cases); Young's modulus 18% low and 21% (29 cases); index 1% high and 3% (34 cases); dielectric constant κ 3% low and 37% (76 cases); Tauc gap 13% low and 23% (31 cases, and 1 with no value). Over amorphous materials of all sorts, they were 1% high and 2% for 50 bond lengths, and 1% high and 13% for 53 coordination numbers. No formation energy or thermal conductivity was compared.", "properties": {"density": {"bar": "met", "least_change_taken_as_resolved": "12%"}, "Young's modulus": {"bar": "missed, with an error in a change of 21% (23% among films), against a bar of 11% and 64% for predicting no change", "least_change_taken_as_resolved": "26%"}, "refractive index": {"bar": "missed, with an error in a change of 4.1% among films, against a bar of 3.5% and 19% for predicting no change", "least_change_taken_as_resolved": "7%"}, "dielectric constant κ": {"bar": "missed, with an error in a change of 37% (45% among films), against a bar of 15% and 90% for predicting no change", "least_change_taken_as_resolved": "57%"}, "Tauc gap": {"bar": "missed, with an error in a change of 23%, against a bar of 9% and 39% for predicting no change", "least_change_taken_as_resolved": "26%"}, "mean bond length": {"bar": "missed, with an error in a change of 2.7% among films, against a bar of 2% and 22% for predicting no change", "least_change_taken_as_resolved": "4%"}, "mean coordination number": {"bar": "missed, with an error in a change of 13% (15% among films), against a bar of 10% and 69% for predicting no change", "least_change_taken_as_resolved": "17%"}}}, "atoms_in_the_cell": {"Al": 4, "O": 67, "P": 2, "Si": 28}, "density_g_per_cm3": 2.265, "youngs_modulus_gpa": 77.006, "mean_coordination": 4.0, "mean_bond_length_angstrom": 1.63, "formation_energy_ev_per_atom": -2.931, "static_dielectric_constant": 3.966, "refractive_index": 1.476, "tauc_gap_ev": 7.205, "bulk_modulus_gpa": 51.371, "shear_modulus_gpa": 30.798, "electronic_dielectric_constant": 2.157, "hse06_gap_between_levels_at_gamma_ev": 5.899, "failures": [], "structure_from_the_learned_potential": {"cubic_cell_side_angstrom": 11.406, "positions_angstrom": {"Al": [[3.696, 5.786, 6.444], [3.756, 10.551, 3.743], [9.816, 6.747, 6.022], [10.844, 4.363, 5.649]], "O": [[4.161, 10.315, 10.868], [7.031, 7.594, 1.025], [0.376, 4.062, 8.667], [3.984, 0.81, 8.054], [1.488, 6.347, 8.997], [11.242, 0.911, 4.373], [10.278, 9.211, 3.03], [6.971, 5.901, 4.264], [5.203, 3.29, 0.062], [3.874, 10.071, 2.077], [8.817, 0.597, 9.923], [6.742, 1.055, 11.295], [6.887, 4.076, 6.199], [6.393, 11.192, 9.071], [9.423, 8.446, 0.594], [0.385, 9.406, 0.723], [7.645, 9.474, 7.715], [5.298, 7.467, 3.031], [1.768, 0.483, 6.24], [3.285, 7.978, 9.715], [10.857, 7.565, 4.967], [1.163, 4.895, 1.756], [11.137, 5.732, 6.876], [1.761, 6.88, 0.106], [11.22, 7.088, 1.801], [3.884, 2.357, 6.314], [3.598, 9.372, 5.005], [4.59, 7.945, 0.451], [11.364, 4.426, 4.069], [2.317, 0.152, 3.716], [4.433, 1.044, 1.076], [4.382, 5.619, 4.85], [11.144, 0.094, 1.852], [4.979, 9.669, 7.255], [5.125, 0.112, 4.176], [5.137, 5.584, 1.316], [10.717, 1.765, 8.642], [9.545, 9.767, 5.622], [2.11, 0.042, 0.544], [6.242, 0.879, 6.454], [10.004, 4.274, 1.717], [7.609, 9.865, 10.982], [5.749, 8.697, 9.517], [7.049, 10.0, 5.266], [3.534, 5.298, 10.5], [0.401, 2.496, 2.37], [9.298, 1.692, 2.579], [1.729, 2.153, 8.084], [8.029, 3.489, 3.93], [6.653, 2.281, 2.102], [7.457, 4.975, 8.415], [10.178, 2.725, 10.98], [8.507, 4.7, 10.837], [9.196, 5.095, 5.552], [5.896, 2.919, 8.098], [8.082, 7.212, 10.075], [7.586, 0.941, 4.268], [11.032, 5.37, 11.087], [11.294, 0.27, 10.687], [5.061, 5.214, 7.541], [2.215, 4.923, 6.865], [5.647, 7.77, 5.596], [11.225, 2.908, 6.536], [3.43, 7.448, 6.853], [8.353, 7.58, 6.237], [0.63, 9.908, 4.936], [6.036, 5.55, 10.352]], "P": [[6.281, 4.348, 7.591], [0.303, 2.694, 7.965]], "Si": [[10.213, 1.324, 10.173], [5.521, 6.669, 4.423], [7.984, 8.312, 11.333], [3.652, 11.04, 0.846], [7.385, 11.352, 10.341], [2.588, 6.607, 10.167], [5.528, 7.165, 1.481], [2.783, 1.378, 7.073], [6.17, 9.747, 8.333], [8.119, 9.185, 6.179], [9.917, 4.252, 0.092], [4.334, 8.6, 6.177], [4.452, 8.78, 10.492], [5.736, 1.925, 0.804], [0.588, 11.004, 0.595], [10.673, 8.591, 1.589], [1.043, 5.376, 7.835], [5.121, 1.692, 7.231], [7.847, 2.068, 3.173], [0.03, 4.043, 2.534], [10.845, 1.292, 2.847], [1.165, 0.014, 4.78], [7.732, 4.678, 4.919], [10.675, 9.119, 4.623], [7.566, 5.678, 9.963], [0.589, 6.08, 0.82], [6.448, 0.078, 5.015], [4.91, 4.867, 11.289]]}}, "structure_relaxed_by_dft": {"cubic_cell_side_angstrom": 11.413, "positions_angstrom": {"Al": [[3.705, 5.779, 6.454], [3.748, 10.55, 3.747], [9.831, 6.745, 6.025], [10.851, 4.353, 5.65]], "O": [[4.169, 10.325, 10.876], [7.029, 7.593, 1.016], [0.38, 4.067, 8.678], [3.995, 0.816, 8.066], [1.481, 6.36, 9.0], [11.253, 0.93, 4.376], [10.289, 9.208, 3.038], [6.98, 5.908, 4.266], [5.199, 3.294, 0.055], [3.892, 10.075, 2.082], [8.821, 0.597, 9.922], [6.74, 1.062, 11.288], [6.9, 4.09, 6.206], [6.396, 11.199, 9.066], [9.417, 8.463, 0.605], [0.378, 9.406, 0.722], [7.642, 9.478, 7.713], [5.308, 7.475, 3.034], [1.791, 0.506, 6.23], [3.279, 7.992, 9.721], [10.876, 7.574, 4.985], [1.168, 4.899, 1.757], [11.144, 5.723, 6.877], [1.762, 6.889, 0.106], [11.219, 7.086, 1.801], [3.905, 2.372, 6.32], [3.591, 9.367, 5.006], [4.59, 7.952, 0.448], [11.377, 4.405, 4.073], [2.311, 0.142, 3.704], [4.439, 1.044, 1.078], [4.39, 5.624, 4.858], [11.152, 0.081, 1.869], [4.977, 9.675, 7.256], [5.108, 0.102, 4.203], [5.131, 5.591, 1.313], [10.741, 1.772, 8.663], [9.547, 9.769, 5.621], [2.112, 0.024, 0.557], [6.256, 0.884, 6.458], [10.011, 4.281, 1.725], [7.602, 9.876, 10.99], [5.751, 8.698, 9.52], [7.053, 10.005, 5.267], [3.53, 5.304, 10.497], [0.4, 2.492, 2.347], [9.304, 1.697, 2.581], [1.733, 2.163, 8.086], [8.022, 3.485, 3.935], [6.662, 2.286, 2.087], [7.463, 4.975, 8.427], [10.169, 2.728, 10.988], [8.505, 4.711, 10.857], [9.211, 5.097, 5.543], [5.921, 2.922, 8.104], [8.086, 7.221, 10.078], [7.574, 0.934, 4.249], [11.041, 5.369, 11.094], [11.296, 0.277, 10.713], [5.072, 5.207, 7.545], [2.226, 4.915, 6.881], [5.654, 7.777, 5.601], [11.236, 2.91, 6.552], [3.437, 7.442, 6.862], [8.365, 7.578, 6.246], [0.622, 9.933, 4.952], [6.034, 5.553, 10.359]], "P": [[6.295, 4.353, 7.596], [0.307, 2.703, 7.978]], "Si": [[10.217, 1.327, 10.184], [5.527, 6.674, 4.426], [7.986, 8.321, 11.337], [3.66, 11.046, 0.851], [7.386, 11.362, 10.34], [2.584, 6.617, 10.17], [5.526, 7.172, 1.481], [2.796, 1.394, 7.08], [6.169, 9.749, 8.335], [8.122, 9.185, 6.18], [9.92, 4.256, 0.097], [4.332, 8.599, 6.182], [4.452, 8.788, 10.495], [5.737, 1.932, 0.794], [0.586, 11.005, 0.605], [10.675, 8.59, 1.591], [1.047, 5.382, 7.84], [5.138, 1.697, 7.243], [7.848, 2.069, 3.166], [0.038, 4.041, 2.532], [10.852, 1.295, 2.845], [1.165, 0.027, 4.78], [7.742, 4.683, 4.918], [10.686, 9.126, 4.629], [7.567, 5.685, 9.975], [0.592, 6.084, 0.819], [6.447, 0.075, 5.018], [4.902, 4.872, 11.292]]}}, "run_times": ["melt and quench on the learned potential PET-MAD-S 1.6 (with VASP's single points, to correct its pressure), 6 runs (98 to 101 atoms): 2,520 to 8,027 s each on 4 vCPUs (AMD EPYC, Intel Xeon).", "r²SCAN+rVV10 relaxation in VASP, 6 runs (98 to 101 atoms): 279 to 580 s each on 16 vCPUs (AMD EPYC, Intel Xeon).", "r²SCAN response to a field in VASP, 4 runs (98 to 101 atoms): 1,241 to 2,748 s each on 16 vCPUs (AMD EPYC).", "r²SCAN response to a field in VASP (again, by damped steps, as the Born charges had missed their sum rule), 3 runs (98 to 101 atoms): 1,092 to 2,382 s each on 16 vCPUs (AMD EPYC, Intel Xeon).", "r²SCAN+rVV10 force constants in VASP, 4 runs (98 to 101 atoms): 527 to 631 s each on 16 vCPUs (AMD EPYC, Intel Xeon).", "r²SCAN+rVV10 elastic constants in VASP, 6 runs (98 to 101 atoms): 435 to 1,315 s each on 16 vCPUs (AMD EPYC, Intel Xeon).", "HSE06 levels in VASP, 4 runs (98 to 101 atoms): 152 to 173 s each on 16 vCPUs (AMD EPYC, Intel Xeon).", "r²SCAN optical spectrum in VASP, 4 runs (98 to 101 atoms): 356 to 642 s each on 16 vCPUs (AMD EPYC)."]}